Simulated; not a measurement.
{"title": "HF breaking the last Si–O back bond of (*O)SiF₃, with NH₃ as the proton's relay, on α-cristobalite SiO₂(101) with 4.9 NH₂ per nm² (after 2 HF)", "sort": "cleavage of the last back bond", "process": "chemical etching, by neutral molecules or atoms in a vacuum, with no ions, light or solvent", "equation": "(*O)SiF₃ + HF(g) + NH₃(g) → *OH + NH₃(g) + SiF₄(g)", "notation": "A star marks an atom that is bound to the rest of the solid, a dot a dangling bond, and (g) one molecule or atom in the gas.", "surface": "α-cristobalite SiO₂(101) with 4.9 NH₂ per nm². On the reacting Si atom, F took the place of NH₂. The surface had already been through (*O)₃SiF + HF(g) → (*O)₂SiF₂ + *OH. Then came (*O)₂SiF₂ + HF(g) → (*O)SiF₃ + *OH. Each earlier step gave the lowest such product that a search found, whatever its barrier.", "molecules": ["HF, hydrogen fluoride", "NH₃, ammonia"], "series": [{"series": "A molecule breaks one of a surface atom's bonds (the etchant: HF; the surface: α-cristobalite SiO₂(101) with 4.9 NH₂ per nm²; the site: 1; the bond: to *O (a back bond); the atom's end groups: F₃; the atom's bonds to the solid: 1; the earlier steps: 2 × HF)", "what_changes": "the proton's relay", "here": "NH₃"}, {"series": "A molecule breaks one of a surface atom's bonds (the etchant: HF; the proton's relay: NH₃; the atom's end groups: F₃; the atom's bonds to the solid: 1; the earlier steps: 2 × HF; the kind of bond: one to the solid)", "what_changes": "the surface and its site", "here": "α-cristobalite SiO₂(101) with 4.9 NH₂ per nm²; site 1; (*O)SiF₃; bond to *O (a back bond)"}, {"series": "A molecule breaks one of a surface atom's bonds (the etchant: HF; the proton's relay: NH₃; the surface: α-cristobalite SiO₂(101) with 4.9 NH₂ per nm²; the site: 1; the atom's end groups at first: F; the kind of bond: one to the solid; the earlier steps' gas: HF)", "what_changes": "the number of earlier steps on that atom", "here": "2, (*O)SiF₃, bond to *O (a back bond)"}], "method": {"slab": "The slab was cut from the bulk crystal, with two sheets of tetrahedra. Its lowest layers are held at the bulk's places, and their cut bonds are capped with H. Its top was annealed with the learned potential PET-MAD-S 1.6, and r²SCAN+rVV10 then chose among several forms. For this record DFT relaxed all but the 40 held atoms of the slab's 122 (Si₃₂N₇H₂₄O₅₆F₃), in a periodic cell of 12.86 by 12.86 Å at 99° (1.63 nm²) that is 25 Å high. The cell's sides and the held atoms' places were set beforehand, with our DFT code, another plane-wave PAW code.", "dft": "Plane-wave PAW DFT in VASP 6.6.1, with a cutoff of 500 eV, the Γ point alone, Gaussian smearing of 0.01 eV and a dipole correction. Each gas is one molecule in a box, at the same cutoff. The PAW datasets are VASP's F_GW_new, H_GW, N_GW_new, O_GW_new and Si, whose projectors are applied in real space on slabs. Structures were converged on r²SCAN+rVV10's own forces, to 0.03 eV/Å unless a doubt says otherwise, by our optimiser, in which a learned potential only chooses the next point. Each energy is then a single point from a fresh start, with its total moment held at a whole number. Where a closed shell on a slab had orbitals that polarise easily, or a narrow gap, a start with opposed moments was tried too, and a triplet if that won, if the gap was narrow or, in r²SCAN+rVV10, if one atom had filled and empty levels close together. A molecule with a small gap was tried at other total moments. Other methods began from r²SCAN+rVV10's moments, and on a slab kept an open shell's total. The lowest state is given, and that search can miss a lower one. The values in HSE06-D3(BJ), rev-vdW-DF2 and RPBE are such single points on r²SCAN+rVV10's structures, and not those methods' own minima or saddles. RPBE has no dispersion term, so can put a state that dispersion binds, as it does a large adsorbed molecule, far too high. Short launches in RPBE start each run, seed its spins, and print the charges of r²SCAN+rVV10's orbitals, which they then hold still. Their energies and forces, of which VASP can warn, aren't used. HSE06's exact exchange is on VASP's coarser grid (PRECFOCK = Fast), which by an estimate puts about 1% of such cases off by 0.02 to 0.05 eV, or over 10% of a small value.", "search": "Paths were searched with the potential PET-MAD (PET-MAD-S 1.6, learned from r²SCAN without spin), with D3(BJ) added. From 1 choice of reacting atoms it relaxed 179 poses with the bonds half made, tried to climb from 29 of them to saddles, and drove the bonds from 16 other starts, and found 14 paths, repeats included. 7 of the lowest paths were then tried in DFT. The record gives one that runs downhill from the gas if there is one, and otherwise the lowest, preferring those without side reactions. Each saddle has a negative curvature in DFT, and was followed down on both sides. A lower path, or another reaction altogether, may exist. Any barrier between the gas and the path's start wasn't searched for in DFT. Beside those counts, a second search from 40 new starts, with another learned potential, offered DFT two further paths. The lowest product was also sought by a second search, from new starts. Adsorbed forms were then sought again, by 347 relaxations on PET-MAD, this time also keeping those in which a proton passes to a base. Some began on the nearby NH₂ groups, which was only tried for hydrogen halides. DFT relaxed 3 of the new forms, which gave the adsorbed complex.", "clusters": "A value “on a cluster” is the slab's in HSE06-D3(BJ), plus the named method's less HSE06-D3(BJ)'s on H7F4NOSi2, which is cut from each structure around the reacting atoms, with H on its 3 cut bonds. A gas is its own cluster. Those runs are PySCF's, all-electron and scalar-relativistic (X2C), with density fitting and no counterpoise correction. The functionals are in x2c-TZVPPall with added diffuse functions, and the VV10 and rVV10 terms are evaluated on densities that were converged without them. CCSD(T) is on restricted Hartree–Fock orbitals in x2c-TZVPPall, with a frozen core, and without the empty natural orbitals that MP2 and HSE06 hardly fill. MP2 adds those orbitals and the step to x2c-QZVPPall with diffuse functions, without extrapolating. Whatever the cluster leaves out, such as most of a molecule's binding by dispersion, stays the hybrid's. As a test of the cut, the change from r²SCAN+rVV10 to HSE06-D3(BJ) in the barrier differs by 0.01 eV between cluster and slab, or 2% of that value. In six steps of deposition, ωB97M-V's values on a cluster lay a mean 0.07 eV (6%) from its values on the whole slab in our DFT code, mostly binding more, and 0.19 eV (25%) for one adsorption.", "zero_point_terms": "They are harmonic, from the vibrations of 12 atoms at and around the reacting bonds, with all the others held. DFT's are from central differences of 0.03 Å, which soften the turning of an X–H, so that a free H₂'s or HF's reads up to about 200i cm⁻¹. "}, "known_errors": ["Where 17 saddles from the same search were set against experiments, mostly for small molecules on silicon and metals, r²SCAN+rVV10's energy from the gas was off by 0.38 eV on average (70% of their mean size), and too low in 16. Against seven measured activation energies of eliminations from silanes, halodisilanes and germanes in the gas, r²SCAN+rVV10 with zero-point terms was off by 0.18 eV on average (8%), and missed our mark on the changes between like reactions (0.28 eV off, or about 100% of their mean size). On those molecules ωB97M-V (7%) and CCSD(T) (5%) met our marks. The highest step of one atom's removal didn't predict the measured activation energies of eight whole etches of Si and SiO₂, and missed our mark. Three of those, all by halogens or their atoms, had a stage for which no path to a stable product was found, and the other five were off by 0.8 eV on average (about 80%). These checks, and any counts of repeated searches, are from calculations in our DFT code, another code. The quickest 26 of 28 steps that were searched afresh in both codes had the same sort of outcome, though in one a search found only a part of the path. Their r²SCAN+rVV10 barriers and other energies differed by a mean 0.018 eV (under 2%), and by at most 0.05 eV but for two reaction energies (0.13 and 0.28 eV), whose searches probably found different products. The other 2 weren't compared.", "In a random 44 steps with a whole barrier, a harder search from another seed moved that by a mean 0.04 eV (3%), and lowered no highest saddle by over 0.05 eV, but in two it found only a barrier 0.3 or 0.5 eV (5 or 48%) higher. Of eight with a partial or stray path, it lowered one by 1.05 eV (75% of those barriers' mean). Of 11 with no barrier, it gave a saddle in one. ", "Energies are electronic ones, extrapolated to no smearing, with no zero-point, thermal or entropy terms and no spin–orbit coupling. They hold for this slab and coverage, and the slab's size wasn't varied for this case.", "A lower adsorbed form may still lie nearby. ", "A surface that earlier steps prepared may not be in its lowest form. "], "doubts": ["Some of these results are doubtful; see the notes after them."], "reacting_bonds": {"mechanism_searched": "The reacting Si atom gains F, and the O atom from which it parts gains H. The proton goes by way of NH₃, which takes it and gives up one of its own.", "site_and_mechanism": "by a relay", "bonds_to_form": ["Si81–F123", "N125–H124", "O85–H126"], "bonds_to_break": ["F123–H124", "N125–H126", "Si81–O85"]}, "outcome": "Two saddles were found on the path. The step's largest rise is from intermediate 2 to the products apart.", "values": [{"quantity": "barrier", "definition": "The energy of saddle 2 less that of intermediate 2. It's the path's largest rise from a minimum to a later saddle. Each method takes its own largest such value, among the sound states that it calculated, so in RPBE it's from the adsorbed complex to saddle 1.", "eV": {"r²SCAN+rVV10": 0.74, "CCSD(T) on a cluster": 0.74, "HSE06-D3(BJ)": 0.71, "rev-vdW-DF2": 0.66, "RPBE": 0.72, "ωB97M-V on a cluster": 0.81}, "agreement": "The slab's 3 methods with dispersion span 0.08 eV, or 11% of r²SCAN+rVV10's value.", "zero_point_term_to_add_eV": {"r²SCAN+rVV10": -0.14}}, {"quantity": "saddle's energy from the gas", "definition": "The energy of saddle 2 less that of the reactants apart. It's negative where the saddle lies below the gas's level. Each method takes its own largest such value, among the sound states that it calculated, so in RPBE it's from the reactants apart to saddle 1.", "eV": {"r²SCAN+rVV10": -0.95, "CCSD(T) on a cluster": -0.57, "HSE06-D3(BJ)": -0.72, "rev-vdW-DF2": -0.78, "RPBE": 0.11, "ωB97M-V on a cluster": -0.66}, "agreement": "The slab's 3 methods with dispersion agree on the sign, and span 0.23 eV, or 24% of r²SCAN+rVV10's value. RPBE, without dispersion, has the opposite sign to r²SCAN+rVV10.", "zero_point_term_to_add_eV": {"r²SCAN+rVV10": 0.13}}, {"quantity": "reverse barrier", "definition": "The energy of saddle 1 less that of intermediate 2. It's the largest such rise on the way back from the path's end.", "eV": {"r²SCAN+rVV10": 0.72, "CCSD(T) on a cluster": 0.69, "HSE06-D3(BJ)": 0.69, "rev-vdW-DF2": 0.66, "RPBE": 0.46, "ωB97M-V on a cluster": 0.76}, "agreement": "The slab's 3 methods with dispersion span 0.06 eV, or 8% of r²SCAN+rVV10's value.", "zero_point_term_to_add_eV": {"r²SCAN+rVV10": -0.11}}, {"quantity": "largest rise", "definition": "Each method's own largest rise from one state to a later one, between the reactants and the products, among the states that it calculated. In r²SCAN+rVV10 it's from intermediate 2 to the products apart. In r²SCAN+rVV10 its surface after the step lies 0.31 eV above the lowest product found, so a better way to the gas may need up to that much less.", "eV": {"r²SCAN+rVV10": 1.94, "CCSD(T) on a cluster": 1.62, "HSE06-D3(BJ)": 1.76, "rev-vdW-DF2": 1.7, "RPBE": 0.72, "ωB97M-V on a cluster": 1.78}, "agreement": "The slab's 3 methods with dispersion span 0.24 eV, or 12% of r²SCAN+rVV10's value.", "zero_point_term_to_add_eV": {"r²SCAN+rVV10": -0.2}}, {"quantity": "adsorption energy", "definition": "The energy of the adsorbed complex less that of the reactants apart. It's negative where the gas binds, before it reacts. Only places near the reacting sites were searched.", "eV": {"r²SCAN+rVV10": -1.36, "CCSD(T) on a cluster": -1.06, "HSE06-D3(BJ)": -1.25, "rev-vdW-DF2": -1.26, "RPBE": -0.61, "ωB97M-V on a cluster": -1.13}, "agreement": "The slab's 3 methods with dispersion agree on the sign, and span 0.11 eV, or 8% of r²SCAN+rVV10's value. RPBE, without dispersion, has the same sign as r²SCAN+rVV10.", "zero_point_term_to_add_eV": {"r²SCAN+rVV10": 0.15}}, {"quantity": "reaction energy", "definition": "The energy of the products apart less that of the reactants apart. It's negative where the step releases energy. The surface after was relaxed from this path's end, and may not be in its lowest form.", "eV": {"r²SCAN+rVV10": 0.25, "CCSD(T) on a cluster": 0.31, "HSE06-D3(BJ)": 0.33, "rev-vdW-DF2": 0.26, "RPBE": -0.17, "ωB97M-V on a cluster": 0.31}, "agreement": "The slab's 3 methods with dispersion agree on the sign, and span 0.08 eV, or 32% of r²SCAN+rVV10's value. RPBE, without dispersion, has the opposite sign to r²SCAN+rVV10.", "zero_point_term_to_add_eV": {"r²SCAN+rVV10": 0.07}}, {"quantity": "reaction energy to the lowest product found", "definition": "The same equation's energy, to the lowest product of a separate search over sites and conformers, which a learned potential proposed and DFT relaxed. No path to that product was calculated. This case's series take this value. Its route or site: by a relay. In it O85 is bonded to H126 and Si61; H126 is bonded to O85.", "eV": {"r²SCAN+rVV10": -0.06, "HSE06-D3(BJ)": 0.01, "rev-vdW-DF2": -0.08, "RPBE": -0.45}, "agreement": "The slab's 3 methods with dispersion lie on both sides of zero, and span 0.09 eV. RPBE, without dispersion, has the same sign as r²SCAN+rVV10."}, {"quantity": "reaction energy before anything leaves", "definition": "The energy of the path's end less that of the reactants apart.", "eV": {"r²SCAN+rVV10": -1.0, "CCSD(T) on a cluster": -0.78, "HSE06-D3(BJ)": -0.86, "rev-vdW-DF2": -0.86, "RPBE": -0.33, "ωB97M-V on a cluster": -0.82}, "agreement": "The slab's 3 methods with dispersion agree on the sign, and span 0.14 eV, or 14% of r²SCAN+rVV10's value. RPBE, without dispersion, has the same sign as r²SCAN+rVV10.", "zero_point_term_to_add_eV": {"r²SCAN+rVV10": 0.19}}, {"quantity": "desorption energy of what leaves", "definition": "The energy of the products apart less that of the path's end. It includes the surface's relaxation afterwards, and no barrier to it was searched for. In r²SCAN+rVV10 its surface after the step lies 0.31 eV above the lowest product found, so a better way to the gas may need up to that much less.", "eV": {"r²SCAN+rVV10": 1.26, "CCSD(T) on a cluster": 1.09, "HSE06-D3(BJ)": 1.19, "rev-vdW-DF2": 1.12, "RPBE": 0.16, "ωB97M-V on a cluster": 1.13}, "agreement": "The slab's 3 methods with dispersion agree on the sign, and span 0.14 eV, or 11% of r²SCAN+rVV10's value. RPBE, without dispersion, has the same sign as r²SCAN+rVV10.", "zero_point_term_to_add_eV": {"r²SCAN+rVV10": -0.12}}], "rate_constants": {"about": "log₁₀ of rates in s⁻¹ over one saddle at one site, by harmonic transition-state theory. Each takes its method's energies, and r²SCAN+rVV10's quantum vibrations of the atoms that the zero-point terms cover, with those under 50 cm⁻¹ raised to that. The spread is that of the methods with dispersion. It isn't the whole error, since tunnelling, other paths, anharmonic motion and the other atoms' entropy are left out. None is given where a barrier is too low for the theory, or from a molecule that the method binds by under 3kT. They haven't been checked against measurements, and aren't rates of growth or etching.", "tables": [{"of": "From intermediate 2 over saddle 2. The products lie above this saddle, so the whole step can be far slower. In RPBE another of the path's rises is larger, so there the step can be slower than this.", "rates": [{"celsius": 25, "log10_per_second": {"r²SCAN+rVV10": 2.8, "CCSD(T) on a cluster": 2.9, "HSE06-D3(BJ)": 3.3, "rev-vdW-DF2": 4.2, "RPBE": 8.8, "ωB97M-V on a cluster": 1.7}, "spread_in_decades": 2.5}, {"celsius": 250, "log10_per_second": {"r²SCAN+rVV10": 7.4, "CCSD(T) on a cluster": 7.5, "HSE06-D3(BJ)": 7.7, "rev-vdW-DF2": 8.2, "RPBE": null, "ωB97M-V on a cluster": 6.8}, "spread_in_decades": 1.4}, {"celsius": 600, "log10_per_second": {"r²SCAN+rVV10": 9.9, "CCSD(T) on a cluster": 10.0, "HSE06-D3(BJ)": 10.1, "rev-vdW-DF2": 10.4, "RPBE": null, "ωB97M-V on a cluster": 9.5}, "spread_in_decades": 0.9}]}, {"of": "Backwards from intermediate 2 over saddle 1. The molecule can desorb instead, so this doesn't rank gases by how readily they react.", "rates": [{"celsius": 25, "log10_per_second": {"r²SCAN+rVV10": 3.3, "CCSD(T) on a cluster": 3.7, "HSE06-D3(BJ)": 3.7, "rev-vdW-DF2": 4.3, "RPBE": null, "ωB97M-V on a cluster": 2.6}, "spread_in_decades": 1.7}, {"celsius": 250, "log10_per_second": {"r²SCAN+rVV10": 8.0, "CCSD(T) on a cluster": 8.2, "HSE06-D3(BJ)": 8.3, "rev-vdW-DF2": 8.6, "RPBE": null, "ωB97M-V on a cluster": 7.6}, "spread_in_decades": 1.0}, {"celsius": 600, "log10_per_second": {"r²SCAN+rVV10": 10.5, "CCSD(T) on a cluster": 10.7, "HSE06-D3(BJ)": 10.7, "rev-vdW-DF2": 10.9, "RPBE": null, "ωB97M-V on a cluster": 10.3}, "spread_in_decades": 0.6}]}]}, "notes": ["Where two minima follow each other on the path, the saddle between them wasn't located. They can differ in conformation or in bonding."], "states": {"about": "All of these are r²SCAN+rVV10's, unless a key names another method. An atom's number is its place in the cell, and a bonded neighbour is any atom within about 1.3 times the sum of the covalent radii, which at a saddle can be a mere contact. Energies count from the surface before the step, with any arriving gas far away. An imaginary wavenumber is from DFT's curvature along a direction that the optimiser's model gave, so its size is roughly a lower limit. Stiff vibrations are the harmonic ones above 1300 cm⁻¹, of the atoms around the reacting bonds alone. A slab's gap and edges are those of the whole thin slab at its k-points, surface states and underside included, so they aren't the material's own. Where a molecule has no bound empty level, its LUMO is a state of its box. The dipole is the whole cell's, and is positive where its positive end is on top. Bader's charges are from VASP's smooth valence density, in basins that critic2 found, and in tests lay up to 0.23 e from those of our DFT code (about 6% of Si's, and 10% of H's). ", "in_order": [{"state": "the surface before the step", "is": "a minimum", "lengths_Å": {"Si81–O85": 1.58}, "bonded_neighbours_Å": {"Si81": "F121 1.57, F118 1.57, F119 1.58, O85 1.58", "O85": "Si81 1.58, Si61 1.64"}, "bader_charges_e": {"Si81": 3.28, "O85": -1.61}, "gap_eV": {"r²SCAN+rVV10": 5.47, "HSE06-D3(BJ)": 6.13}, "band_edges_from_the_vacuum_eV": {"r²SCAN+rVV10": {"highest_filled": -6.18, "lowest_empty": -0.7}, "HSE06-D3(BJ)": {"highest_filled": -6.96, "lowest_empty": -0.83}}, "dipole_e_Å": 1.01, "angles_deg": {"Si81–O85–Si61": 138}}, {"state": "the first arriving gas", "is": "a molecule of HF", "lengths_Å": {"F123–H124": 0.92}, "stiff_vibrations_per_cm": [4055], "bonded_neighbours_Å": {"F123": "H124 0.92", "H124": "F123 0.92"}, "bader_charges_e": {"F123": -0.77, "H124": 0.77}, "homo_lumo_gap_eV": {"r²SCAN+rVV10": 9.72, "HSE06-D3(BJ)": 10.73}}, {"state": "the second arriving gas", "is": "a molecule of NH₃", "lengths_Å": {"N125–H126": 1.01}, "stiff_vibrations_per_cm": [1663, 1665, 3449, 3570, 3574], "bonded_neighbours_Å": {"N125": "H127 1.01, H126 1.01, H128 1.01", "H126": "N125 1.01"}, "bader_charges_e": {"N125": -1.23, "H126": 0.41}, "homo_lumo_gap_eV": {"r²SCAN+rVV10": 6.21, "HSE06-D3(BJ)": 6.75}}, {"state": "the adsorbed complex", "is": "a minimum off the path, the lowest that was found with the gas whole, which may lie at another site", "energy_eV": -1.36, "lengths_Å": {"N125–H124": 1.26, "F123–H124": 1.16, "N125–H126": 1.02, "F123–H112": 1.9, "F123–H106": 1.91}, "stiff_vibrations_per_cm": [1335, 1467, 1499, 1659, 1688, 3378, 3458, 3559], "bonded_neighbours_Å": {"H106": "N98 1.02", "H112": "N109 1.01", "F123": "H124 1.16", "H124": "F123 1.16, N125 1.26", "N125": "H128 1.01, H126 1.02, H127 1.02, H124 1.26", "H126": "N125 1.02"}, "bader_charges_e": {"H106": 0.52, "H112": 0.53, "F123": -0.81, "H124": 0.65, "N125": -1.31, "H126": 0.5, "sum over the atoms from the gas": 0.0}, "gap_eV": {"r²SCAN+rVV10": 4.97, "HSE06-D3(BJ)": 5.7}, "dipole_e_Å": 0.86}, {"state": "the path's start", "is": "a minimum", "energy_eV": -1.09, "lengths_Å": {"Si81–F123": 4.06, "N125–H124": 1.52, "O85–H126": 2.62, "F123–H124": 1.01, "N125–H126": 1.02, "Si81–O85": 1.59}, "stiff_vibrations_per_cm": [1627, 1663, 2448, 3435, 3537, 3579], "bonded_neighbours_Å": {"Si81": "F121 1.56, F118 1.57, F119 1.59, O85 1.59", "O85": "Si81 1.59, Si61 1.64", "F123": "H124 1.01", "H124": "F123 1.01", "N125": "H127 1.01, H128 1.02, H126 1.02", "H126": "N125 1.02"}, "bader_charges_e": {"Si81": 3.28, "O85": -1.62, "F123": -0.82, "H124": 0.72, "N125": -1.28, "H126": 0.48, "sum over the atoms from the gas": 0.0}, "gap_eV": {"r²SCAN+rVV10": 4.91, "HSE06-D3(BJ)": 5.6}, "dipole_e_Å": 0.84}, {"state": "saddle 1", "is": "a saddle", "energy_eV": -0.97, "lengths_Å": {"Si81–F123": 2.76, "N125–H124": 1.44, "O85–H126": 3.24, "F123–H124": 1.03, "N125–H126": 1.02, "Si81–O85": 1.6}, "angles_deg": {"H124–F123–Si81": 92, "O85–Si81–F123": 82, "F123–H124–N125": 176, "H126–N125–H124": 108, "N125–H126–O85": 105, "Si81–O85–H126": 92}, "stiff_vibrations_per_cm": [1622, 1652, 2139, 3431, 3546, 3591], "bonded_neighbours_Å": {"Si81": "F121 1.57, F119 1.58, F118 1.59, O85 1.60", "O85": "Si81 1.60, Si61 1.65", "F123": "H124 1.03", "H124": "F123 1.03", "N125": "H127 1.01, H126 1.02, H128 1.02", "H126": "N125 1.02"}, "bader_charges_e": {"Si81": 3.28, "O85": -1.61, "F123": -0.81, "H124": 0.7, "N125": -1.3, "H126": 0.47}, "gap_eV": {"r²SCAN+rVV10": 5.31, "HSE06-D3(BJ)": 5.97}, "dipole_e_Å": 1.01}, {"state": "intermediate 1", "is": "a minimum", "energy_eV": -1.58, "lengths_Å": {"Si81–F123": 1.72, "N125–H124": 1.05, "O85–H126": 2.77, "F123–H124": 1.61, "N125–H126": 1.02, "Si81–O85": 1.67}}, {"state": "intermediate 2", "is": "a minimum", "energy_eV": -1.69, "lengths_Å": {"Si81–F123": 1.67, "N125–H124": 1.03, "O85–H126": 2.32, "F123–H124": 3.44, "N125–H126": 1.03, "Si81–O85": 1.74}, "bonded_neighbours_Å": {"Si81": "F121 1.63, F119 1.64, F118 1.64, F123 1.67, O85 1.74", "O85": "Si61 1.62, Si81 1.74", "F123": "Si81 1.67", "H124": "N125 1.03", "N125": "H126 1.03, H127 1.03, H124 1.03, H128 1.04", "H126": "N125 1.03"}, "bader_charges_e": {"Si81": 3.3, "O85": -1.6, "F123": -0.86, "H124": 0.54, "N125": -1.35, "H126": 0.54}, "gap_eV": {"r²SCAN+rVV10": 5.25, "HSE06-D3(BJ)": 5.97}, "dipole_e_Å": 0.76}, {"state": "saddle 2", "is": "a saddle", "energy_eV": -0.95, "lengths_Å": {"Si81–F123": 1.57, "N125–H124": 1.02, "O85–H126": 1.22, "F123–H124": 3.62, "N125–H126": 1.28, "Si81–O85": 2.77}, "angles_deg": {"H124–F123–Si81": 105, "O85–Si81–F123": 69, "F123–H124–N125": 65, "H126–N125–H124": 114, "N125–H126–O85": 174, "Si81–O85–H126": 90}, "imaginary_wavenumber_per_cm": 271, "stiff_vibrations_per_cm": [1307, 1483, 1543, 1670, 1695, 3269, 3415, 3538], "bonded_neighbours_Å": {"Si81": "F118 1.56, F123 1.57, F121 1.58, F119 1.58", "O85": "H126 1.22, Si61 1.61", "F123": "Si81 1.57", "H124": "N125 1.02", "N125": "H127 1.01, H124 1.02, H128 1.03, H126 1.28", "H126": "O85 1.22, N125 1.28"}, "bader_charges_e": {"Si81": 3.29, "O85": -1.48, "F123": -0.83, "H124": 0.5, "N125": -1.34, "H126": 0.6}, "gap_eV": {"r²SCAN+rVV10": 5.17, "HSE06-D3(BJ)": 5.81}, "dipole_e_Å": 1.19}, {"state": "the path's end", "is": "a minimum", "energy_eV": -1.0, "lengths_Å": {"Si81–F123": 1.56, "N125–H124": 1.02, "O85–H126": 1.04, "F123–H124": 3.53, "N125–H126": 1.6, "Si81–O85": 3.25}, "stiff_vibrations_per_cm": [1354, 1658, 1669, 2428, 3343, 3464, 3543], "bonded_neighbours_Å": {"Si81": "F118 1.56, F123 1.56, F121 1.57, F119 1.57", "O85": "H126 1.04, Si61 1.62", "F123": "Si81 1.56", "H124": "N125 1.02", "N125": "H127 1.01, H124 1.02, H128 1.02", "H126": "O85 1.04"}, "bader_charges_e": {"Si81": 3.29, "O85": -1.49, "F123": -0.83, "H124": 0.47, "N125": -1.33, "H126": 0.65}, "gap_eV": {"r²SCAN+rVV10": 5.19, "HSE06-D3(BJ)": 5.83}, "dipole_e_Å": 1.17}, {"state": "the surface after the step", "is": "a minimum", "lengths_Å": {"O85–H126": 0.96}, "stiff_vibrations_per_cm": [3792], "bonded_neighbours_Å": {"O85": "H126 0.96, Si61 1.65", "H126": "O85 0.96"}, "bader_charges_e": {"O85": -1.44, "H126": 0.65}, "gap_eV": {"r²SCAN+rVV10": 5.24, "HSE06-D3(BJ)": 5.86}, "band_edges_from_the_vacuum_eV": {"r²SCAN+rVV10": {"highest_filled": -5.86, "lowest_empty": -0.62}, "HSE06-D3(BJ)": {"highest_filled": -6.64, "lowest_empty": -0.78}}, "dipole_e_Å": 1.15}, {"state": "the first leaving gas", "is": "a molecule of NH₃", "lengths_Å": {"N125–H124": 1.01}, "stiff_vibrations_per_cm": [1663, 1666, 3452, 3574, 3576], "bonded_neighbours_Å": {"H124": "N125 1.01", "N125": "H128 1.01, H127 1.01, H124 1.01"}, "bader_charges_e": {"H124": 0.42, "N125": -1.24}, "homo_lumo_gap_eV": {"r²SCAN+rVV10": 6.2, "HSE06-D3(BJ)": 6.75}}, {"state": "the second leaving gas", "is": "a molecule of SiF₄", "lengths_Å": {"Si81–F123": 1.56}, "bonded_neighbours_Å": {"Si81": "F121 1.56, F119 1.56, F118 1.56, F123 1.56", "F123": "Si81 1.56"}, "bader_charges_e": {"Si81": 3.3, "F123": -0.82}, "homo_lumo_gap_eV": {"r²SCAN+rVV10": 10.5, "HSE06-D3(BJ)": 11.51}}]}, "structures": {"about": "Positions in Å of the reacting groups and the atoms that hold them, with the vacuum along +z. The minima and saddles are r²SCAN+rVV10's. The slab is periodic in its plane, so two bonded atoms may be printed a cell apart.", "the path's start": "Si61 7.43 14.11 11.84; Si81 5.69 13.66 14.28; O85 6.39 13.37 12.88; F118 4.78 14.94 14.34; F119 6.82 13.96 15.35; F121 4.90 12.42 14.80; F123 6.64 9.97 15.66; H124 7.33 10.64 15.37; N125 8.42 11.60 14.94; H126 8.27 11.92 13.99; H127 8.45 12.42 15.55; H128 9.33 11.15 14.95", "saddle 1": "Si61 7.40 14.07 11.88; Si81 5.76 13.69 14.37; O85 6.38 13.34 12.94; F118 5.30 15.20 14.41; F119 6.88 13.64 15.48; F121 4.50 12.92 14.89; F123 6.18 11.00 14.79; H124 7.19 11.13 14.93; N125 8.59 11.43 15.11; H126 8.94 11.87 14.27; H127 8.73 12.05 15.90; H128 9.09 10.56 15.23", "saddle 2": "Si61 7.56 13.92 11.82; Si81 5.01 13.49 14.94; O85 6.84 12.98 12.92; F118 5.08 14.75 14.02; F119 6.20 13.66 15.96; F121 3.67 13.67 15.76; F123 5.04 11.97 14.56; H124 8.53 11.03 14.63; N125 8.36 12.04 14.66; H126 7.59 12.47 13.73; H127 7.95 12.27 15.56; H128 9.25 12.56 14.57", "the path's end": "Si61 7.57 13.94 11.79; Si81 4.78 13.27 15.38; O85 6.77 12.99 12.83; F118 5.12 14.56 14.58; F119 5.71 13.27 16.65; F121 3.30 13.36 15.89; F123 5.00 11.89 14.68; H124 8.44 11.11 14.77; N125 8.25 12.11 14.83; H126 7.34 12.61 13.61; H127 7.91 12.30 15.76; H128 9.13 12.62 14.72"}, "notes_on_the_results": {"doubts": ["Its top sheet keeps the crystal's tilts. In r²SCAN+rVV10 another pattern of tilts is lower, by 9 meV for each NH₂."]}, "run_times": ["search for the lowest product with the learned potential PET-MAD and D3(BJ), 4 runs (120 to 128 atoms): 204 to 725 s each on 16 vCPUs (AMD EPYC, Intel Xeon).", "relaxations with the learned potential PET-MAD and D3(BJ) (122 atoms): 343 s on 8 vCPUs (AMD EPYC).", "search for the step's paths with the learned potential PET-MAD and D3(BJ) (128 atoms): 6,069 s on 16 vCPUs (AMD EPYC).", "starts for a second search with the learned potential PET-MAD and D3(BJ) (128 atoms): 448 s on 8 vCPUs (Intel Xeon).", "searches for saddles and their ends with a learned potential, and not DFT (128 atoms): 123 s on one shared H100.", "single points on a second search's paths with the learned potential PET-MAD and D3(BJ) (128 atoms): 245 s on 4 vCPUs (Intel Xeon).", "first guesses at the step's saddles with the learned potential PET-MAD and D3(BJ) (124 atoms): 470 s on 16 vCPUs (AMD EPYC).", "relaxations with a learned potential, and not DFT (119 atoms): 14 s on one shared H100.", "checks of the proposed structures with the learned potential PET-MAD and D3(BJ) (124 atoms): 52 s on 8 vCPUs (AMD EPYC).", "search for adsorbed complexes with the learned potential PET-MAD and D3(BJ), 3 runs (128 atoms): 611 to 1,183 s each on 16 vCPUs (AMD EPYC, Intel Xeon).", "single points of a molecule or a capped cluster in HSE06-D3(BJ), ωB97M-V, r²SCAN+rVV10, in a triple-zeta basis, in PySCF, 12 runs (2 to 15 atoms): 10 to 132 s each on 8 vCPUs (AMD EPYC, Intel Xeon).", "CCSD(T) of a molecule or a capped cluster in a triple-zeta basis, with MP2 in a quadruple-zeta one, in PySCF, 6 runs (2 to 9 atoms): 9 to 88 s each on 8 vCPUs (AMD EPYC, Intel Xeon).", "CCSD(T) of a molecule or a capped cluster in a triple-zeta basis, with MP2 in a quadruple-zeta one, in PySCF, 6 runs (15 atoms): 355 to 542 s each on 16 vCPUs (AMD EPYC, Intel Xeon)."]}